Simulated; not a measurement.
{"formula": "KHgPdCl6", "space_group": "C2", "property": "effective masses", "method": {"name": "r²SCAN+rVV10 without spin–orbit coupling or phonons, as the bare bands' conductivity masses, averaged over each edge's carriers at 300 K", "program": "The DFT code and BoltzTraP2 26.3.1"}, "notes": ["A carrier's mass is the harmonic mean over directions.", "The distance to the next band is the least at one k-point, among the states within 0.1 eV of the edge.", "The masses are averaged over magnetic domains.", "Spin–orbit coupling on its heavy atoms can change the masses markedly.", "The moments are held in their order, which a real crystal may have lost at 300 K. Another order, even of nearly the same energy, can halve or double a heavy mass.", "Values are capped at 50 mₑ. A heavier mass is only rough, and the interpolation's noise can make it far too light.", "The remaining notes are on the crystal's structure and ground state.", "Without a U, the gap in r²SCAN+rVV10 of a compound with moments on an open d shell can be several times too narrow.", "r²SCAN+rVV10 can choose the wrong magnetic order, or give one to a crystal that really has none."], "caution": "Some of these results are doubtful; see the notes after them.", "structure": {"cell": {"a": 6.925, "b": 10.937, "c": 6.618, "beta": 93.74}, "sites": [["K", "2a", 0, 0, 0], ["Hg", "2b", 0, 0.6843, 0.5], ["Pd", "2b", 0, 0.3313, 0.5], ["Cl", "4c", 0.138, 0.4848, 0.7067], ["Cl", "4c", 0.163, 0.1847, 0.7042], ["Cl", "4c", 0.2151, 0.8197, 0.7349]], "relaxed_in": "r²SCAN+rVV10", "starting_structure": "a calculated one from the Alexandria database"}, "values": {"electron_mass_mₑ": 15, "electron_masses_by_direction_mₑ": {"at 12° from [101]": 11, "along b": 14, "at 10° from [10−1]": 21}, "electron_density_of_states_mass_mₑ": 9.9, "effective_density_of_conduction_states_at_300_K_per_cm3": 7.8e+20, "distance_to_the_next_conduction_band_of_its_spin_eV": 0.02, "hole_mass_mₑ": 42, "hole_masses_by_direction_mₑ": {"at 9° from c": 22, "along b": "over 50", "at 9° from the normal to the bc plane": "over 50"}, "hole_density_of_states_mass_mₑ": 14, "effective_density_of_valence_states_at_300_K_per_cm3": 1.4e+21, "distance_to_the_next_valence_band_of_its_spin_eV": 0.64}, "ground_state": {"method": "r²SCAN+rVV10", "program": "dft", "energy_above_hull_meV_per_atom": 73, "magnetic_order": "antiferromagnetic", "kind_of_order_is_decided_in_this_method": false}, "notes_on_the_results": {"notes": ["Holes: 21.5 mₑ at 9° from c, 71 along b and 94 at 9° from the normal to the bc plane, with a harmonic mean of 42.1. Their density-of-states mass, with all bands and valleys, is 14.5 mₑ. At the edge's own wavevector, the next band of its spin lies 0.74 eV lower. Among the states within 0.1 eV of the edge, that vertical distance falls to about 0.64 eV.", "The gap of these bands, 0.98 eV, is well under HSE06's, 2.07, so their edges may be other states than the real ones, or have other shapes.", "The magnetic cell is twice as large as the crystal's primitive cell. That folds the bands, so the next band can be the same one, brought from another wavevector.", "The remaining notes are on the crystal's structure and ground state.", "The magnetic order is undecided, since the lowest states are too close to rank with confidence."], "on_the_method": {"known_error": "We have no test on magnets or on bands as narrow as its electrons' and holes', whose masses depend strongly on the functional, and whose real carriers often hop as small polarons."}}, "run_times": {"this_property": ["r²SCAN+rVV10 single point with band energies, 5 runs (18 atoms, 90 k-points, spin-polarised): from 65 s (bands at 1 k-point) to 3.8 min (bands at 320 k-points) on 16 vCPUs (Intel Xeon), summing to 11 min.", "BoltzTraP2, band interpolation and Boltzmann transport (18 atoms, 8 bands, 201 irreducible k-points): 4 s on 4 vCPUs (AMD EPYC).", "Together these used 2.9 vCPU-hours."]}}